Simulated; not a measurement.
{"formula": "Hf2Au8Al", "space_group": "Immm", "property": "Bader charges", "method": {"name": "r²SCAN, with Bader's analysis of the density", "program": "our DFT code", "known_error": "In our tests on over 100 crystals, our DFT code's and VASP's mean charges of an element differed by 0.01 e in the median, and by about 0.3 e at most, in perchlorates, where our DFT code's match a calculation with all the electrons."}, "notes": ["Sites are numbered by element in the order of the structure's list, and are given only where an element's atoms differ by 0.05 e or more.", "A Bader charge is not an oxidation state: in a salt it's usually smaller, and in an alloy it also counts how the atoms share the space.", "Our own script averages the atoms' charges, and gives any maximum of the density on a bond between two like atoms of a non-metal or metalloid to those atoms.", "Electrons between the atoms, as in an electride, count as an atom's unless the density has a maximum there.", "The values leave out spin–orbit coupling."], "values": {"mean_charges_e": {"Hf": 1.96, "Au": -0.74, "Al": 1.98}, "charges_of_unlike_sites_e": {"Au1": -0.54, "Au2": -0.54, "Au3": -0.93}, "mean_basin_volumes_Å3": {"Hf": 12.7, "Au": 20.8, "Al": 6.7}}, "structure": {"cell": {"a": 4.737, "b": 6.642, "c": 12.623}, "sites": [["Hf", "4i", 0, 0, 0.2017], ["Au", "4g", 0, 0.2128, 0], ["Au", "4j", 0.5, 0, 0.3314], ["Au", "8l", 0, 0.2866, 0.3677], ["Al", "2c", 0.5, 0.5, 0]], "relaxed_in": "r²SCAN", "starting_structure": "a calculated one from the Alexandria database"}, "ground_state": {"method": "r²SCAN", "program": "our DFT code", "energy_above_hull_meV_per_atom": 57, "magnetic_order": "none"}, "run_times": {"this_property": ["Our DFT code, r²SCAN single point with Bader charges (11 atoms, 480 k-points): 57 s on 4 vCPUs (Intel Xeon)."]}}